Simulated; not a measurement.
{"formula": "CdSnSbP", "space_group": "Cc", "property": "point defect", "of": {"defect": "P vacancy"}, "method": {"name": "r²SCAN+rVV10 supercell at one k-point, searched from several starting structures in PBEsol, corrected for its size, and set against HSE06's band edges", "program": "VASP 6.6.1, with our DFT code for the band edges and the permittivity, and pydefect 0.10.1 for the correction", "known_error": "Seven anion vacancies' levels were 0.6 eV from measured ones on average; formation energies were 0.5 eV off for Schottky and Frenkel pairs, nearly all in halides, and a like calculation of neutral oxygen vacancies was 0.8 eV off."}, "notes": ["Charges from +3 to −1 were calculated, in a supercell of 48 atoms whose images lie 11.5 Å apart. There, at one mean-value k-point, away from Γ, VASP relaxed twelve defect structures with PBEsol, and then, with r²SCAN+rVV10, the best at each charge that the defect held. A relaxation stops, often at its first step in the second functional, once it is predicted to gain under 4 meV more in the first or 8 meV in the second, and that gain is counted. One that runs out of steps may have up to 50 meV left. The size correction (after Kumagai and Oba) uses a static permittivity of 13.7 to 14.7 by axis, from our DFT code's perturbation theory with r²SCAN. That functional gives this crystal a direct gap of only 0.31 eV, so the permittivity is a rough one, from a coarse k-mesh that avoids the points of high symmetry."], "caution": "Some of these results are doubtful; see the notes after them.", "structure": {"cell": {"a": 8.801, "b": 8.81, "c": 7.432, "beta": 125.24}, "sites": [["Cd", "4a", 0, 0.1485, 0], ["Sn", "4a", 0.0355, 0.3877, 0.5012], ["Sb", "4a", 0.1457, 0.121, 0.7504], ["P", "4a", 0.1446, 0.3806, 0.251]], "relaxed_in": "r²SCAN+rVV10", "starting_structure": "a calculated one from the Open Quantum Materials Database"}, "values": {"host_band_gap_eV": 0.59, "stable_charges": [0, -1], "further_charges_may_be_stable": true, "transition_levels": [{"charges": "0/-1", "above_valence_band_eV": 0.07, "below_conduction_band_eV": 0.52, "kind": "probably a shallow acceptor"}], "formation_energy_with_fermi_level_at_valence_band_top_eV": {"0": 1.42, "-1": 1.49}, "formation_energy_with_fermi_level_in_mid_gap_eV": 1.19, "growth_for_these_energies": {"favours_the_defect": "most", "chemical_potentials_from_elements_at_0_K_eV": {"P": -0.27}, "in_equilibrium_with": ["the phases into which the crystal would decompose, in its place", "elemental Sn", "solid CdSnP₂ from the Materials Project", "solid CdSnSb₂ from the Materials Project", "solid CdSb from the Materials Project"]}, "opposite_growth": {"chemical_potentials_from_elements_at_0_K_eV": {"P": -0.22}, "in_equilibrium_with": ["the phases into which the crystal would decompose, in its place", "elemental Sb", "solid CdSnP₂ from the Materials Project", "solid CdSnSb₂ from the Materials Project"], "adds_to_formation_energy_eV": 0.05}, "unpaired_electrons": {"0": 1, "-1": 0}}, "ground_state": {"method": "r²SCAN+rVV10", "program": "our DFT code", "energy_above_hull_meV_per_atom": 20, "magnetic_order": "none"}, "notes_on_the_results": {"notes": ["Aligned by the mean electrostatic potential, HSE06's valence-band top lies 0.17 eV below r²SCAN+rVV10's, and its conduction-band bottom 0.14 eV above r²SCAN+rVV10's, whose gap is 0.29 eV with the supercell's settings. These values leave out spin–orbit coupling, which narrows the ground state's gap by 0.07 eV. Unless it is said below, a deep level stays put while those edges move, so its depth changes by that edge's shift.", "At a charge of 0 the hole has a wide orbital made of the band's own states, so that hole's energy is counted from the valence-band top, and moves with it from r²SCAN to HSE06.", "At a charge of 0, with one unpaired electron and 52% of the atoms' spin on two Sn, one Sb and one P, its 2 nearest Sn (at first 2.54 Å away) move about 0.45 Å inwards, and its 2 nearest Cd (at first 2.56 Å away) move by 0.3 to 0.5 Å outwards. At a charge of −1, its 2 nearest Sn (at first 2.54 Å away) move about 0.45 Å inwards, and its 2 nearest Cd (at first 2.56 Å away) move by up to 0.5 Å outwards and 0.2 Å inwards.", "These energies put the crystal 20 meV per atom above its competing phases of other formulas, which is within the functional's error, so it is taken as level with them, which narrows the chemical potentials' range or fixes them.", "The charge +1 would be stable if its energy weren't taken to move with the valence-band top from r²SCAN to HSE06. In our runs HSE06 gave about two thirds of such defects a positive charge, so any level near that band may be wrong, and +1 may be stable.", "With the Fermi level at the valence-band top, the formation energy is 1.52 eV at a charge of +1. By these runs that charge is never stable, and in a larger cell the defect may not keep it.", "The level (0/−1) is probably shallow, since nearly all of its depth is the correction for the cell's size.", "The remaining notes are on the crystal's structure and ground state.", "In r²SCAN+rVV10, a gap as narrow as this crystal's is often half the real one, or less."]}, "run_times": {"this_property": ["Our DFT code, r²SCAN single point, 2 runs (8 atoms): 9 s (36 k-points) and 16 s (180 k-points) on 4 vCPUs (Intel Xeon 6975P-C).", "Our DFT code, r²SCAN single point with band energies, 5 runs (8 atoms): from 8 s (100 k-points, bands at 1 k-point) to 52 s (100 k-points, bands at 177 k-points) on 4 vCPUs, summing to 1.8 min.", "Our DFT code, HSE06 single point with band energies (8 atoms, 75 k-points, bands at 4 k-points): 2.3 min on 16 vCPUs (AMD EPYC).", "Our DFT code, r²SCAN DFPT permittivity and Born charges with their ground state (8 atoms, 32 k-points): 2.9 min on 4 vCPUs (AMD EPYC 9R45).", "Our DFT code, r²SCAN DFPT Γ-point phonons with their ground state (8 atoms, 32 k-points): 21 min on 4 vCPUs (AMD EPYC 9R45).", "pydefect, finite-size charge corrections, 11 runs: 2 to 3 s each on 4 vCPUs, summing to 26 s.", "Its runs, timed or not, include those on the perfect crystal, and any on an element, but not those behind its hull of competing phases."]}}